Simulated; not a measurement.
{"formula": "FePt", "space_group": "P4/mmm", "property": "relaxed structure and ground state", "method": {"name": "rVV10", "program": "VASP 6.6.1", "in_general": "The crystal is relaxed with density functional theory in VASP, a plane-wave PAW code, using rVV10, a nonlocal van der Waals functional, with spin. DFT starts from a learned potential's guess (PET-MAD or PET-OMat) where that lies near the starting structure, and from the starting structure too where the guess goes far. A few collinear magnetic orders are tried wherever a moment survives, and the relaxation keeps the starting symmetry unless such an order lowers it. All this is at 0 K, for perfectly ordered crystals, without zero-point energy, spin–orbit coupling or a Hubbard U. VASP gives the energies, forces and stresses, and our own optimiser moves the atoms and the cell, with the stress corrected for the finite cutoff.", "caveats": ["This functional's exchange is a GGA's, which makes a magnetic insulator's gap far too narrow, or closes it. In our test rev-vdW-DF2 gave NiCl₂ 1.0 eV, where HSE06 gave 4.2."]}, "notes": ["This functional's exchange is a GGA's, which makes a magnetic insulator's gap far too narrow, or closes it. In our test rev-vdW-DF2 gave NiCl₂ 1.0 eV, where HSE06 gave 4.2."], "structure": {"cell": {"a": 2.753, "c": 3.787}, "sites": [["Fe", "1a", 0, 0, 0], ["Pt", "1d", 0.5, 0.5, 0.5]], "relaxed_in": "rVV10", "starting_structure": "a measured one from the Crystallography Open Database", "before_relaxation": {"space_group": "P4/mmm", "cell": {"a": 2.722, "c": 3.7}, "sites": [["Fe", "1a", 0, 0, 0], ["Pt", "1d", 0.5, 0.5, 0.5]]}}, "values": {"volume_Å3_per_atom": 14.35, "density_g_per_cm3": 14.52, "formation_energy_eV_per_atom": -0.179, "band_gap_eV": 0.0, "magnetic_order": "ferromagnetic", "net_spin_moment_μB_per_formula_unit": 3.25, "largest_atomic_spin_moment_μB": 2.93}, "measured": ["Measured at an unlisted temperature: a = 2.722 Å and c = 3.700 Å (Yuasa et al., Journal of the Physical Society of Japan 63, 3129, 1994; COD 1540807). The relaxed volume is 4.7% larger."], "notes_on_the_results": {"notes": ["Relaxed FePt: space group P4/mmm, 2 atoms in the primitive cell, 14.35 Å³ per atom, 14.52 g/cm³", "Neighbours: Fe has 8 Pt at 2.72 Å and 4 Fe at 2.75 Å [cuboctahedron]. Pt has 8 Fe at 2.72 Å and 4 Pt at 2.75 Å [cuboctahedron].", "Formation energy: −0.179 eV per atom, from ferromagnetic bcc Fe (space group Im-3m) and fcc Pt (space group Fm-3m).", "Magnetism: ferromagnetic, with a net moment of 3.25 μB per formula unit (μ₀M = 1.321 T). The moments within atomic spheres, whose radii are about 0.4 of each atom's shortest bond and so grow with it, are Fe 2.93, Pt 0.40 μB.", "This is the lowest state found from ten collinear starts. On the structure relaxed from parallel spins, rougher runs with fewer k-points give the states these energies in meV per Fe, by the share of Fe–Fe pairs that are opposed: parallel, 0; none at 2.76 Å, half at 3.78 Å and none at 3.90 Å, +12.4; none at 2.76 Å, all at 3.78 Å and none at 3.90 Å, +13.0; half at 2.76 Å, none at 3.78 Å and all at 3.90 Å, +29; all at 2.76 Å, all at 3.78 Å and none at 3.90 Å, +75. With each relaxed and with the full k-points, the best other state lies 8.5 meV per Fe higher. The list leaves out further states, from +107 up.", "Band gap (rVV10): none, so it is a metal. The density of states at the Fermi level, averaged over about 0.1 eV, is 0.67 per eV per atom. Its spin polarisation is 39%, in favour of the minority spin."]}, "run_times": {"this_calculation": ["VASP, rVV10 single point, 17 runs: from 18 s (2 atoms, 150 k-points, spin-polarised, light settings) to 5.7 min (8 atoms, 968 k-points, spin-polarised) on 16 vCPUs, summing to 21 min.", "The learned potential PET-OMat, finite-difference Hessian to precondition DFT's relaxation, 7 runs: from 8 s (2 atoms) to 12 s (8 atoms) on 4 vCPUs, summing to 71 s.", "VASP, rVV10 relaxation, 7 runs (spin-polarised): from 93 s (2 atoms, 1,600 k-points, 3 steps) to 16 min (8 atoms, 968 k-points, 3 steps) on 16 vCPUs, summing to 37 min.", "VASP, rVV10 single point with band energies (2 atoms, 3,872 k-points, bands at 333 k-points, spin-polarised): 82 s on 16 vCPUs (AMD EPYC).", "Together these used 16 vCPU-hours."]}}